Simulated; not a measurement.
{"material": "an amorphous solid of 55.4% SiO₂, 44.6% CaO by moles", "nominal_atomic_percent": {"Ca": 17.46, "O": 60.85, "Si": 21.69}, "how_its_cells_were_made": "The learned potential PET-MAD-S 1.6 cooled 6 melts of about 101 atoms (starting temperature 3500 to 4000 K) at 78 to 87 K/ps, with its pressure corrected to DFT's, to 45% of their starting temperature, and then to 300 K in a few ps. VASP, in r²SCAN+rVV10 without spin, then relaxed each glass's atoms and volume at 0 K. Springs kept the hot anions from pairing. So fast a quench leaves more disorder than a real glass has, and the composition may really crystallise or unmix.", "cells": 6, "density": {"method": "The volume that VASP's r²SCAN+rVV10 gave after the learned potential's quench.", "known_error": "It was 4% from the measured density (root mean square) in 45 oxide glasses and dense films.", "g_per_cm3": 2.77}, "thermal_conductivity": {"method": "Calculated by the harmonic theory of Allen and Feldman, in r²SCAN+rVV10 without spin, by our plane-wave PAW DFT code. That relaxed each cell's atoms again at its volume, to 0.003 eV/Å, and found its force constants by perturbation theory, at 500 eV and Γ. They were interpolated to 4×4×4 wavevectors, with the long-ranged forces of the Born charges. A mode's diffusivity sums its couplings to the others by the heat flux, and we gave that sum's delta function a Gaussian's standard deviation of 1.2 to 1.3 meV, which is four spacings of the lower half of the modes. The modes have Bose–Einstein statistics, and the structure is frozen at every temperature. Anharmonicity, the long free paths of sound waves, any electrons' heat and a film's interfaces are left out.", "known_error": "It usually reads low, and it failed its check on films. For about 55 bulk oxide glasses at room temperature, it gave a median 0.8 of the measured value, and 0.65 to 1.1 for eight in ten. About a quarter of those were measured as diffusivities, which we multiplied by our own heat capacities. For 19 oxide and nitride films the median was 0.8 too, but that range was 0.5 to 1.6, and it predicted the changes between one laboratory's films no better than assuming none. In–Zn and In–Ga–Zn oxides read 0.45 to 0.75, and no oxide of Hf or Zr could be checked. Other temperatures are nearly unchecked, and the cold values can be much lower still, as Si₃N₄'s was at 100 K.", "numerical_tests": "In tests on three to fourteen oxide cells each, other k-points, a higher cutoff or HSE06 moved the value at 300 K by under 2%. Twice the atoms moved Al₂O₃'s by 2%, and SiO₂'s by −1 ± 8%. VASP's force constants, with our own sum, agreed within 3% in two cells.", "at_300_k_w_per_m_k": 0.821, "its_standard_error_over_the_cells": 0.01, "by_cell_at_300_k_w_per_m_k": {"1": 0.779, "2": 0.866, "3": 0.805, "4": 0.824, "5": 0.841, "6": 0.81}, "thermal_diffusivity_at_300_k_mm2_per_s": 0.405, "by_temperature_w_per_m_k": {"100 K": 0.458, "150 K": 0.612, "200 K": 0.709, "250 K": 0.774, "300 K": 0.821, "400 K": 0.883, "500 K": 0.921, "600 K": 0.946}}, "minimum_thermal_conductivity": {"method": "Cahill and Pohl's formula, for comparison, with the speeds of sound from Voigt's averages of VASP's r²SCAN+rVV10 elastic constants. For those a learned potential proposed how the ions follow a strain.", "known_error": "For about 75 oxides and nitrides, the value at 300 K was a median 1.0 times the measured one, and 0.7 to 1.6 for eight in ten. Such cells' Young's moduli average about a fifth under the measured ones, so the speeds are probably a tenth low.", "longitudinal_and_transverse_speeds_km_per_s": [5.64, 3.08], "at_300_k_w_per_m_k": 1.0, "at_high_temperature_w_per_m_k": 1.1}, "thermodynamics": {"method": "Our harmonic sums over the same r²SCAN+rVV10 modes of our DFT code, at constant volume.", "known_error": "They weren't checked against measurements. They leave out anharmonicity, expansion, the glass transition and the configurational entropy.", "heat_capacity_j_per_g_k": {"100 K": 0.294, "150 K": 0.447, "200 K": 0.566, "250 K": 0.659, "300 K": 0.733, "400 K": 0.84, "500 K": 0.909, "600 K": 0.956}, "vibrational_entropy_at_300_k_j_per_k_and_mole_of_atoms": 17.1, "zero_point_energy_mev_per_atom": 87.0}, "vibrations": {"method": "Our sums over the same harmonic r²SCAN+rVV10 modes and Allen–Feldman diffusivities of our DFT code, with the cells pooled. A participation ratio is 1 where all atoms share a mode's energy equally.", "known_error": "They weren't checked against measurements. In four cells of various glasses, VASP's wavenumbers agreed within about 5 cm⁻¹ (root mean square). So small a cell describes the lowest band poorly, and overstates a localised mode's participation ratio.", "columns": ["per cent of the modes", "their mean diffusivity in mm²/s", "per cent of the conductivity at 300 K", "their mean participation ratio at Γ", "per cent of the infrared intensity at Γ, by the Born charges of every cell"], "by_wavenumber_per_cm": {"0 to 100": [6.8, 0.818, 20.3, 0.41, 0.7], "100 to 200": [16.4, 0.572, 33.1, 0.41, 3.7], "200 to 300": [16.1, 0.424, 22.5, 0.41, 7.7], "300 to 400": [13.0, 0.272, 10.4, 0.4, 8.1], "400 to 500": [11.9, 0.24, 7.2, 0.4, 10.9], "500 to 600": [7.1, 0.192, 3.0, 0.34, 4.6], "600 to 700": [3.9, 0.079, 0.5, 0.21, 3.3], "700 to 800": [4.0, 0.098, 0.5, 0.19, 4.0], "800 to 900": [2.7, 0.045, 0.1, 0.08, 8.0], "900 to 1000": [8.1, 0.136, 0.9, 0.18, 25.4], "1000 to 1100": [7.8, 0.22, 1.1, 0.18, 18.4], "1100 to 1200": [2.0, 0.203, 0.2, 0.08, 4.7], "1200 to 1300": [0.1, 0.122, 0.0, 0.02, 0.5]}}, "dielectric_response": {"method": "Perturbation theory in r²SCAN+rVV10 by our DFT code, on a shifted 2×2×2 mesh, with the ions' part from the harmonic modes at Γ. One soft mode can dominate that part in a cell, so these are medians over every cell.", "known_error": "These weren't themselves checked against measurements. In 356 oxide cells both constants were a median 2% above those of a method in VASP, whose static constant erred by about 25% against measured oxides. That one was 1.6 to 1.8 times too high for five of nine films with much La or Zr, and only 0.4 to 0.6 of the four highest measured constants, those of Nb₂O₅, SrTa₂O₆, LaLuO₃ and a bismuth borate.", "electronic_dielectric_constant": 2.64, "static_dielectric_constant": 8.23, "mean_born_charges_e": {"Ca": 2.36, "O": -1.77, "Si": 3.06}}, "run_times": ["r²SCAN+rVV10 relaxation, perturbation theory with a field and Allen–Feldman sums in our DFT code, 6 runs (100 to 102 atoms): 433 to 669 s each on 16 vCPUs (AMD EPYC)."]}